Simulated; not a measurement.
{"formula": "Hf", "space_group": "P6_3/mmc", "property": "optical response and colour of a metal", "method": {"name": "r²SCAN", "program": "dft", "known_error": "In our tests on 21 metals, its reflectance near 633 nm missed the measured one by 4 percentage points in the median, but by 19 to 28 in copper, TiN and AuAl₂, and in an earlier test by 38 in VN."}, "notes": ["The spectrum is that of independent particles, without local fields or spin–orbit coupling. The free electrons' damping isn't calculated, but taken as 0.1 eV. The transitions between bands are smeared by 0.1 eV, and their lifetimes, which would smooth peaks and dips, are left out.", "A reflectance is a flat surface's at normal incidence, and the colour is that of its mirror reflection in daylight. They and ε are means over polarisations. The film is free-standing and has that mean ε, and the sunlight is AM1.5G. The sphere is far smaller than the wavelength, and a value for a range is a mean over photon energy.", "The lowest plasmon is taken as the first energy at which ε₁ rises through zero with an ε₂ under 2, or under 5 if that zero is sharp. The strongest peak of energy loss can lie far higher. Over 8 eV ε₁ often grazes zero, so the plasmon can be many eV wide, and another zero could have counted. Its energy hasn't been tested against measurement.", "The remaining notes are on the crystal's structure and ground state.", "A crystal with this formula and space group has been made, but this one began from another, predicted structure, and needn't have the same arrangement of atoms."], "structure": {"cell": {"a": 3.184, "c": 15.374}, "sites": [["Hf", "2b", 0, 0, 0.25], ["Hf", "4f", "1/3", "2/3", 0.083]], "relaxed_in": "r²SCAN", "starting_structure": "a calculated one from the Alexandria database"}, "values": {"unscreened_plasma_energy_of_free_electrons_eV": 4.44, "least_unscreened_plasma_energy_over_polarisations_eV": 3.67, "polarisation_of_plasmon_and_onset": "across c", "lowest_plasmon_eV": 17.1, "interband_onset_eV": null, "reflectance_percent": {"450 nm": 48, "550 nm": 47, "633 nm": 56, "650 nm": 58}, "permittivity_at_633_nm": {"ε1": -4.7, "ε2": 14}, "interband_ε2": {"0.5 eV": 68, "0.75 eV": 56, "1 eV": 35, "1.25 eV": 29, "1.5 eV": 24, "2 eV": 13, "3 eV": 13, "5 eV": 8.0}, "plasmonic_quality_−ε1/ε2_at_633_nm": 0.35, "colour_CIELAB": {"L*": 75, "a*": 5, "b*": 1, "C*": 5}, "sunlight_absorbed_by_an_opaque_piece_percent": 40, "daylight_through_a_10_nm_film_percent": 32, "width_of_hyperbolic_range_eV": 0.0, "absorption_of_a_small_sphere_in_water_um2_per_um3": {"400 to 700 nm": 17, "700 to 1350 nm": 5.3}, "mean_interband_ε2_from_800_to_2500_nm": 40}, "ground_state": {"method": "r²SCAN", "program": "dft", "energy_above_hull_meV_per_atom": 65, "magnetic_order": "none"}, "notes_on_the_results": {"notes": ["The free electrons' plasma energy is 4.44 eV (4.8 across c and 3.7 along c). The plasmon is given for light polarised across c, where the crystal conducts best. That polarisation's ε₁ first rises through zero at 2.11 eV, but with an ε₂ of 13 that is too damped to count as a plasmon. The lowest zero that is sharp, or has little loss, is the plasmon at 17.10 eV.", "For light polarised across c, the ε₂ of the transitions between bands is already over 1 at 0.3 eV, the lowest energy that is looked at, so no onset is given. A clear window, in which it stays under 1 just above the plasmon, is looked for only where the plasmon lies under 5 eV.", "At 633 nm, by axis, ε is −2.9 + 14i across c and −8.5 + 13i along c. Depending on the polarisation, it reflects 52% across c and 63% along c, a contrast of 10 points by the unrounded values.", "The absorption of a small sphere of it in water has no strong, clear peak between 0.5 and 5 eV, but rises to 65 μm² per μm³ by 5 eV. The sphere's plasmon needs ε₁ near −3.5 and a small ε₂.", "From 2.11 eV to 2.67 eV, ε₁ is negative for one polarisation and positive for another, and that is the widest of several such stretches. But to count as hyperbolic it has to be larger in size than ε₂ in both, and no such range is 0.05 eV wide. Within that stretch it comes nearest at 2.40 eV, where ε is 2.1 + 14i across c and −1.8 + 13i along c.", "The remaining notes are on the crystal's structure and ground state.", "Another structure of this formula, a measured one (COD 1539076) in space group P6_3/mmc too but with its atoms arranged differently, lies 65 meV per atom below the crystal."]}, "run_times": {"this_property": ["r²SCAN single point with independent-particle optics (6 atoms, 588 k-points, 69 empty bands): 22 min on 4 vCPUs (AMD EPYC)."]}}